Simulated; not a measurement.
{"formula": "NaH3Se2O6", "space_group": "P2_1/c", "property": "refractive index and optical absorption", "method": {"name": "r²SCAN by independent particles, moved to HSE06's gap, without excitons, local fields, phonons or spin–orbit coupling", "program": "dft", "known_error": "In our tests on 54 crystals with direct gaps over 1.2 eV, it missed the refractive index measured below the gap by 3% on average, while Abbe numbers were about a quarter too high, and absorption near the edge was often only half the measured."}, "notes": ["Local fields, which are strong in a molecule or a molecular ion, would lower the index most along its bonds, and can halve the birefringence.", "Coordinates of k are in the reciprocal axes of the conventional cell.", "The remaining notes are on the crystal's structure and ground state.", "The gap in r²SCAN is typically 20 to 30% too narrow, by our tests."], "values": {"refractive_index_at_long_wavelengths": 1.72, "electronic_permittivity": 2.96, "refractive_index_at_589_nm": 1.75, "refractive_index_at_589_nm_by_polarisation": {"along b": 1.68, "at 14° from a": 1.75, "at 42° from c": 1.81}, "birefringence_at_long_wavelengths": 0.123, "birefringence_at_589_nm": 0.132, "abbe_number": 41, "onset_of_direct_absorption_at_1_per_μm_eV": 5.96, "onset_above_band_gap_eV": 0.16, "onset_of_direct_absorption_at_10_per_μm_eV": 6.1, "direct_absorption_at_589_nm_per_μm": 0, "efficiency_of_an_ideal_solar_cell_0.5_μm_thick_by_direct_absorption_percent": 0.0}, "structure": {"cell": {"a": 5.804, "b": 4.853, "c": 11.564, "beta": 118.19}, "sites": [["Na", "2a", 0, 0, 0], ["H", "2b", 0.5, 0, 0], ["H", "4e", 0.2774, 0.0424, 0.6653], ["Se", "4e", 0.3274, 0.6195, 0.832], ["O", "4e", 0.1463, 0.7089, 0.1936], ["O", "4e", 0.332, 0.6741, 0.4531], ["O", "4e", 0.3519, 0.2099, 0.6415]], "relaxed_in": "r²SCAN", "starting_structure": "a calculated one from the Materials Cloud three-dimensional crystals database, as copied in the data set Massive Atomic Diversity"}, "ground_state": {"method": "r²SCAN", "program": "dft", "energy_above_hull_meV_per_atom": 0, "magnetic_order": "none"}, "notes_on_the_results": {"notes": ["Every transition is moved up by 1.07 eV, which makes the least direct gap 5.96 eV, as in HSE06. The band gap in HSE06 is 5.81 eV, and without phonons nothing is absorbed between the two.", "The transition across r²SCAN's least direct gap, at a point near k = (0.5, 0.24, 0), is weak: its Kane energy 2|p|²/m is 0.50 eV, as a mean over polarisations. The first transition at that point whose mean Kane energy is 1 eV or more lies 1.09 eV higher.", "Some polarisation reaches 1 per μm at 5.96 eV, and at 6.11 eV all of them do, a spread of 0.15 eV. The first polarisation lies at 30° from a and the last at 51° from c, 83° apart.", "Up to 13 eV, the mean ε₂, smoothed, has 6 peaks, of which the lowest in energy and the most prominent are 1.8 at 6.3 eV, 3.0 at 7.2 eV, 3.6 at 8.0 eV and 3.6 at 9.4 eV.", "The onsets share the error of HSE06's gap. In our tests on crystals other than halides to which it gave 4 to 6 eV, HSE06 missed 14 measured band gaps by 0.4 eV on average, nearly always too narrow, and 28 edges of absorption by as much, either way."]}, "run_times": {"this_property": ["HSE06 single point with band energies (24 atoms, 16 k-points, bands at 6 k-points): 24 s on 16 vCPUs (AMD EPYC).", "r²SCAN single point with independent-particle optics, 2 runs (24 atoms, 60 k-points): 21 s (1 k-point for the optics, 43 empty bands) and 6.5 min (66 empty bands) on 4 vCPUs (AMD EPYC).", "Together these used 34 vCPU-minutes."]}}